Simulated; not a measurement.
{"what": "The least recoil energy that knocks Br off a surface, as in sputtering and in the ion step of plasma atomic layer etching", "surface": "a rearranged form of amorphous Al₂O₃ with OH, then modified (OH replaced by Br: 1 in the cell, or 0.9 per nm²)", "kick": "It's given to the Br atom, along the outward normal.", "series": "Other records change the material, its ending, the modifier, its coverage, the kicked atoms or the angle.", "method": "Born–Oppenheimer molecular dynamics in plane-wave PAW DFT, with r²SCAN in VASP, a cutoff of 400 eV and no dipole correction. It has Γ alone, Gaussian smearing of 0.08 eV, whose free energy it follows, and the PAW files Al, Br, H and O.", "search": "The kicked atoms are given one common velocity, and the rest start still, at 0 K. Velocity Verlet moves them on VASP's forces, with no thermostat and a time step that keeps each move under about 0.1 Å. As bonds stretch, the electrons are solved again from spin-polarised starts, and a lower state is taken. A trial near the threshold then goes back to about where that state became the lower. The energy that it still gains is added to the outward motion of the kicked atoms and their ligands. A trial ends once the leading atom has turned back, or has come clear, with whatever it carries, by 2.5 Å more than the covalent radii's sum and at least 4 Å, or by 0.8 Å less once it's over the whole slab and pulled by under 0.2 eV/Å. One that does neither in 1.6 ps or 700 steps, or that nears the slab's next image, counts as not leaving. One that is clear counts as leaving if it has energy to spare. That is its kinetic energy along the normal, less the binding that remains and the numerical drift of the total energy, of which a hot molecule, or one with atoms that weren't kicked, is charged only its rise's share. The binding comes from the slab and the fragment calculated apart, each neutral and as it stands. Kicks are tried until one that takes it off and one that doesn't lie within 6%. That assumes that a stronger kick never does less, which can fail where the atom runs into others or can take them with it. Where that seemed likely, a weaker kick was tried too.", "limits": "This is one site and one direction, and counts only the first flight. What leaves is taken to be neutral, and the electrons stay in their lowest state that was found. Their total spin is free to change, which a real flight may be too quick for, and would then cost more. There are no vibrations, which would spread the threshold, and no spin–orbit coupling, which would lower it for a heavy open-shell atom. It isn't the ion energy at which sputtering begins, since an ion passes on only part of its energy, and that has to be turned outwards.", "check_against_measurements": "Three thresholds in r²SCAN were checked against electron-beam damage. A threshold's largest part is the energy to free an atom, which was checked by 24 elements' cohesive energies, without zero-point or spin–orbit terms. In r²SCAN those are a mean of 0.36 eV (6%) off, and the differences between elements 0.51 eV (25%), of which 94% have the right sign. The three thresholds meet the marks that were set beforehand, and those differences miss theirs, of 20%. Neither check has a surface of this sort, so it's unchecked.", "slab": "Al₃₆BrH₁₃O₆₀, over 111 Å². The slab was cut from a glass that the learned potential PET-MAD-S 1.6 quenched from the melt, and that r²SCAN+rVV10 relaxed to zero stress. Its lower part is held, and carries three split water molecules. That potential placed the water, and annealed the slab, and r²SCAN+rVV10 then chose among several forms. This is one patch of 1.1 nm² of one glass, whose sites differ from each other and from other patches'. All that, and any count in its name, describes the surface as it was first made. A further search with nothing added, on learned potentials and then in DFT, found a rearranged form, which is the start here. Its energy against the first, in eV a cell, is -0.96 in r²SCAN+rVV10, -0.97 in RPBE and -1.06 in rev-vdW-DF2. Back bonds broken: 7 Al–O. New ones: 8 Al–O. It has 2 fewer OH and 1 more H₂O. Some H has gone into the slab, down to 3.7 Å under its top cation. A real surface needn't have this form. The modified layer is the lowest, in r²SCAN+rVV10 in our DFT code, of those that learned potentials proposed after 4,666 trial structures. A plasma leaves a layer that is less ordered, and often thicker. Its lattice is r²SCAN+rVV10's, from our DFT code. Its free atoms were relaxed in r²SCAN in VASP, to a largest force of 0.03 eV/Å.", "threshold_in_r²SCAN": {"eV": 6.96, "between_eV": [6.627, 6.992], "found": "where the spare energy vanishes, by interpolation", "the_Br_leaves_just_above_it_as": "Br", "ratio_to_the_frozen_removal_energy": 1.38}, "doubts": ["Some of these results are doubtful; see the notes after them."], "the_kicked_atoms": {"about": "In r²SCAN, before the kick. Bonds are judged by distance, up to 1.25 times the covalent radii's sum, but none is counted between a compound's cations, and only one for an H on a non-metal. Bader's charges scatter by about 0.1 e between like atoms.", "kicked_mass_Da": 79.9, "depth_of_the_Br_under_the_highest_atom_Å": 0.55, "bonds_to_the_rest_Å": {"Br–Al": [2.34]}, "Bader_charges_e": {"the_kicked_Br": -0.78, "mean_of_the_atoms_that_hold_it": {"Al": 2.44}}, "the_slab's_gap_on_these_k_points_eV": 4.24}, "frozen_removal_energy": {"about": "The energy to take the kicked atoms far away with every atom frozen, theirs and the slab's, as single points on the r²SCAN structure. The slab and the free atoms are each neutral, and each the lowest that a few starting spins led to. The other methods start from r²SCAN's electronic states, and only rVV10 has long-range dispersion. Nothing relaxes, so it's more than a desorption energy.", "eV": {"r²SCAN": 5.05, "r²SCAN+rVV10": 5.17, "PBEsol": 5.09, "RPBE": 4.53, "HSE06": 4.92}, "the_methods": "agree that it costs energy", "spread_eV": 0.64, "spread_%_of_r²SCAN's": 12.7, "moments_in_r²SCAN_μB": {"free Br": 1, "the slab that is left": 1.0}}, "trials_in_r²SCAN": [{"kick_eV": 6.627, "outcome": "Br comes clear, but would fall back", "after_fs": 154, "steps_calculated": 103, "highest_rise_Å": 4.24, "kinetic_energy_along_the_normal_eV": 1.63, "binding_that_remains_eV": 1.98, "spare_eV": -0.42, "gained_by_changes_of_spin_state_eV": 0.01, "drift_of_the_total_energy_%_of_the_kick": 1.0}, {"kick_eV": 6.992, "outcome": "Br leaves", "after_fs": 144, "steps_calculated": 96, "highest_rise_Å": 4.22, "kinetic_energy_along_the_normal_eV": 2.01, "binding_that_remains_eV": 1.91, "spare_eV": 0.04, "gained_by_changes_of_spin_state_eV": 0.01, "drift_of_the_total_energy_%_of_the_kick": 0.8}, {"kick_eV": 7.377, "outcome": "Br leaves", "after_fs": 132, "steps_calculated": 88, "highest_rise_Å": 4.13, "kinetic_energy_along_the_normal_eV": 2.46, "binding_that_remains_eV": 1.83, "spare_eV": 0.58, "gained_by_changes_of_spin_state_eV": 0.01, "drift_of_the_total_energy_%_of_the_kick": 0.7}], "the_slowest_flight_that_left": {"about": "In r²SCAN, after the kick of 6.992 eV. The rise, the kinetic energy and the pull are along the normal, for the centre of mass of the kicked atoms with any ligands that hung on them, less any that have broken away. Their moment is that within the PAW spheres, which hold only part of it.", "columns": ["fs", "rise_Å", "kinetic_energy_eV", "the_cell's_potential_energy_eV", "pull_back_eV_per_Å", "moment_μB"], "rows": [[13.3, 0.54, 6.33, 0.64, 1.86, 0.0], [26.8, 1.04, 5.34, 1.55, 1.91, 0.0], [40.3, 1.51, 4.5, 2.36, 1.69, 0.0], [56.8, 2.03, 3.72, 3.12, 1.32, 0.0], [73.3, 2.5, 3.17, 3.64, 1.02, 0.0], [92.8, 3.02, 2.69, 4.02, 0.83, 0.0], [113.8, 3.53, 2.33, 4.23, 0.6, 0.0], [134.8, 4.02, 2.08, 4.38, 0.44, 0.0]], "hardest_pull_eV_per_Å": 1.98, "at_a_rise_of_Å": 0.82, "as_Br_comes_clear": {"angle_from_the_normal_deg": 12, "kinetic_energy_of_its_sideways_motion_eV": 0.09, "kinetic_energy_of_the_slab_eV": 0.54, "largest_move_of_an_atom_of_the_slab_Å": 0.62}}, "least_energy_of_a_particle_that_could_give_the_kick": {"about": "By the kinematics of one elastic head-on collision, from the r²SCAN threshold. They hold only for one direct hit from behind the atom, as by an electron that has crossed a thin foil, and aren't thresholds for a plasma's ions.", "an_ion_eV": {"He": 38.3, "Ne": 10.8, "Ar": 7.83, "Kr": 6.96, "Xe": 7.4}, "an_electron_keV": 210.0}, "tests_of_the_method": {"The frozen removal energy in r²SCAN on a shifted 2×2 mesh": {"eV": 5.08, "difference_eV": 0.02, "difference_%": 0.5}}, "structure": {"about": "In Å, with atoms counted from 0.", "cell": [[10.363, 0.0, 0.0], [-0.074, 10.699, 0.0], [0.0, 0.0, 25.9]], "symbols": ["Al", "Al", "O", "O", "O", "Al", "O", "Al", "O", "O", "O", "Al", "O", "O", "O", "Al", "O", "Al", "Al", "Al", "Al", "O", "O", "O", "O", "Al", "O", "O", "O", "Al", "O", "Al", "O", "Al", "Al", "O", "O", "O", "O", "Al", "O", "O", "Al", "O", "H", "H", "O", "H", "H", "O", "H", "H", "Al", "Al", "O", "O", "O", "O", "O", "Al", "O", "Al", "Al", "O", "O", "Al", "O", "Al", "Al", "Al", "O", "Al", "O", "O", "Al", "O", "O", "Al", "Al", "O", "Al", "O", "Al", "Al", "Al", "Al", "Al", "O", "O", "O", "O", "O", "O", "O", "H", "O", "O", "O", "O", "O", "H", "O", "O", "H", "O", "H", "H", "H", "H", "Br"], "positions": [[1.776, 5.05, 4.104], [1.059, 2.227, 4.485], [7.309, 9.059, 3.923], [9.895, 2.857, 3.856], [2.843, 6.349, 4.106], [8.641, 10.293, 4.097], [2.407, 3.369, 4.13], [9.449, 4.684, 4.081], [7.394, 1.112, 4.008], [9.609, 8.793, 4.656], [0.419, 4.942, 5.326], [3.141, 7.388, 5.432], [5.21, 2.731, 4.013], [3.776, 9.044, 5.201], [1.708, 0.529, 4.281], [8.071, 7.672, 4.858], [9.387, 0.712, 5.424], [8.473, 2.212, 4.85], [3.864, 3.176, 5.336], [5.698, 9.097, 4.78], [2.936, 10.63, 5.5], [1.593, 7.613, 6.329], [4.031, 1.361, 5.509], [7.882, 4.029, 4.639], [8.667, 6.339, 3.703], [10.305, 8.272, 6.16], [9.011, 7.104, 6.36], [6.329, 7.542, 5.528], [4.096, 6.629, 6.674], [0.954, 4.024, 6.782], [0.801, 2.328, 6.245], [0.226, 0.58, 6.739], [2.728, 4.054, 6.619], [5.694, 1.061, 4.626], [6.879, 4.149, 6.114], [1.936, 10.629, 6.955], [9.971, 9.604, 7.252], [5.972, 10.427, 5.972], [5.134, 4.168, 6.174], [5.875, 6.843, 7.183], [7.274, 5.504, 7.122], [7.605, 2.534, 6.503], [4.009, 4.947, 7.604], [0.467, 5.129, 2.828], [0.559, 4.656, 2.0], [9.216, 6.821, 3.071], [5.081, 10.394, 3.52], [5.632, 10.403, 2.731], [5.85, 3.325, 3.611], [9.748, 10.666, 2.761], [9.607, 0.713, 2.198], [1.074, 0.032, 3.696], [8.953, 5.983, 7.775], [1.763, 7.215, 8.047], [10.014, 4.481, 7.882], [5.202, 5.761, 8.67], [2.46, 5.698, 8.548], [9.821, 1.293, 8.275], [0.065, 7.076, 8.52], [5.991, 10.044, 7.668], [4.192, 3.151, 8.423], [10.232, 4.348, 9.676], [2.732, 10.358, 8.503], [8.687, 5.621, 9.676], [2.447, 8.635, 8.898], [9.071, 9.98, 8.781], [6.181, 8.338, 8.219], [8.014, 1.76, 8.028], [6.184, 2.723, 10.629], [0.459, 1.655, 9.917], [4.532, 10.518, 8.616], [4.949, 5.646, 10.413], [2.112, 11.677, 9.479], [6.906, 2.491, 9.097], [3.185, 2.659, 9.818], [3.619, 4.249, 10.697], [8.573, 8.466, 9.672], [6.82, 8.321, 9.906], [2.692, 8.323, 10.668], [7.604, 0.013, 8.197], [8.767, 2.854, 12.085], [-0.76, 2.931, 10.561], [2.329, 5.342, 10.287], [4.835, -0.007, 10.439], [7.871, 10.839, 11.339], [9.897, 7.116, 10.281], [7.598, 5.667, 11.141], [1.164, 12.15, 11.716], [11.013, 5.619, 10.689], [3.395, 6.73, 10.858], [3.614, -0.974, 11.161], [7.374, 1.813, 11.723], [8.363, 4.542, 12.459], [8.854, 6.909, 11.823], [1.813, 11.439, 11.838], [1.443, 3.305, 9.559], [9.783, 2.171, 13.317], [4.673, 1.74, 10.698], [6.241, 4.446, 11.032], [6.311, 6.92, 10.828], [5.116, 2.839, 8.384], [9.397, 10.844, 10.404], [0.876, 8.286, 11.049], [0.481, 9.151, 11.254], [6.425, 9.971, 10.657], [11.015, 1.624, 12.522], [9.37, 12.217, 13.94], [8.634, 7.687, 12.359], [9.067, 5.063, 12.875], [8.277, 9.789, 13.392]], "held_atoms": [0, 1, 2, 3, 4, 5, 6, 7, 8, 9, 10, 11, 12, 13, 14, 15, 16, 17, 18, 19, 20, 21, 22, 23, 24, 25, 26, 27, 28, 29, 30, 31, 32, 33, 34, 35, 36, 37, 38, 39, 40, 41, 42, 43, 44, 45, 46, 47, 48, 49, 50, 51], "kicked_atoms": [109], "direction_of_the_kick": [0, 0, 1], "moves_of_over_0.2_Å_by_the_end_of_the_trial_at_6.992_eV": {"O 73": [0.13, -0.1, 0.15], "O 81": [0.09, -0.04, 0.17], "Al 84": [-0.15, 0.29, -0.53], "O 87": [-0.01, -0.21, 0.03], "O 96": [-0.14, -0.49, -0.01], "H 105": [-0.04, -0.34, 0.02], "H 106": [-0.03, -0.12, 0.27], "H 107": [0.15, -0.17, 0.21], "H 108": [0.01, -0.11, 0.18], "Br 109": [0.0, 0.43, 4.22]}}, "notes_on_the_results": {"doubts": ["At 6.627 eV much binding remained where the trajectory stopped, 1.98 eV (30% of the kick). That usually means that the fragment still shares charge with the slab, which r²SCAN exaggerates. Any further loss to the slab is neglected.", "At 6.992 eV much binding remained where the trajectory stopped, 1.91 eV (27% of the kick). That usually means that the fragment still shares charge with the slab, which r²SCAN exaggerates. Any further loss to the slab is neglected."]}, "run_times": ["r²SCAN relaxation in VASP (110 atoms): 403 s on 32 vCPUs (AMD EPYC).", "single point in VASP (r²SCAN), 7 runs (109 to 110 atoms): 46 to 343 s each on 32 vCPUs (AMD EPYC, Intel Xeon).", "single points of a free atom or molecule in VASP, in several spin states (r²SCAN) (1 atoms): 54 s on 16 vCPUs (AMD EPYC).", "a leg of a r²SCAN trajectory in VASP, 3 runs (110 atoms): 3,004 to 3,380 s each on 32 vCPUs (AMD EPYC, Intel Xeon).", "single points in VASP (r²SCAN, r²SCAN+rVV10, PBEsol, RPBE), 2 runs (109 to 110 atoms): 128 to 214 s each on 32 vCPUs (AMD EPYC).", "single points of a free atom or molecule in VASP, in several spin states (r²SCAN, r²SCAN+rVV10, PBEsol, RPBE) (1 atoms): 83 s on 16 vCPUs (AMD EPYC).", "r²SCAN single point in VASP, with Bader's charges by critic2 (110 atoms): 64 s on 32 vCPUs (AMD EPYC).", "single points in VASP (r²SCAN, HSE06), 2 runs (109 to 110 atoms): 522 to 777 s each on 32 vCPUs (AMD EPYC, Intel Xeon).", "single points of a free atom or molecule in VASP, in several spin states (r²SCAN, HSE06) (1 atoms): 62 s on 16 vCPUs (Intel Xeon)."]}